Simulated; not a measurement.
{"formula": "TiSnO3", "space_group": "R-3", "property": "point defect", "of": {"defect": "O vacancy"}, "method": {"name": "HSE06 supercell at one k-point, with the atoms held where r²SCAN+rVV10 left them after a search in PBEsol, and corrected for its size", "program": "VASP 6.6.1, with our DFT code for the band gap and the permittivities, and pydefect 0.10.1 for the correction", "known_error": "Seven anion vacancies' levels were 0.5 eV from measured ones on average."}, "notes": ["Charges from +2 to 0 were calculated, in a supercell of 60 atoms whose images lie 10.1 Å apart. There, at one mean-value k-point, away from Γ, VASP relaxed six defect structures with PBEsol, and then, with r²SCAN+rVV10, the best at each charge that the defect held. A relaxation stops, often at its first step in the second functional, once it is predicted to gain under 4 meV more in the first or 8 meV in the second, and that gain is counted. One that runs out of steps may have up to 50 meV left. The size correction (after Kumagai and Oba) uses a static permittivity of 10 to 30 by axis.", "VASP then ran HSE06 on three of the defect's structures and on the perfect cell, with the atoms held. Those are the states that were stable in r²SCAN or might become so, and the hybrid hasn't tested any other charge. The valence-band top is the perfect cell's highest level, moved by r²SCAN's step from its k-point to the true top, and the gap of 1.9 eV is HSE06's by our DFT code. These values leave out spin–orbit coupling, which hardly changes the ground state's gap.", "The remaining notes are on the crystal's structure and ground state.", "The gap in r²SCAN+rVV10 is typically 20 to 30% too narrow, by our tests."], "caution": "Some of these results are doubtful; see the notes after them.", "values": {"host_band_gap_eV": 1.89, "stable_charges": [2, 1, 0], "further_charges_may_be_stable": true, "transition_levels": [{"charges": "+2/+1", "above_valence_band_eV": 0.8, "below_conduction_band_eV": 1.09}, {"charges": "+1/0", "above_valence_band_eV": 1.15, "below_conduction_band_eV": 0.74}]}, "structure": {"cell": {"a": 5.061, "c": 20.541}, "sites": [["Ti", "6c", 0, 0, 0.1701], ["Sn", "6c", 0, 0, 0.393], ["O", "18f", 0.0012, 0.3554, 0.5519]], "relaxed_in": "r²SCAN+rVV10", "starting_structure": "a calculated one from the Materials Project"}, "ground_state": {"method": "r²SCAN+rVV10", "program": "our DFT code", "energy_above_hull_meV_per_atom": 27, "magnetic_order": "none"}, "notes_on_the_results": {"notes": ["As the Fermi level rises through the gap, the defect's charge goes from +2 to +1, then 0. (+2/+1) lies 0.80 eV above the valence-band top and 1.09 eV below the conduction-band bottom. (+1/0) lies 1.15 eV above the valence-band top and 0.74 eV below the conduction-band bottom. No negative state was found to be stable in the gap.", "Counting from the valence-band top, the study from r²SCAN+rVV10's energies, in the same gap, has (+2/+1) at 0.54 eV; (+1/0) at 0.95 eV.", "At a charge of +2, its 2 nearest Ti (at first 1.92 to 1.99 Å away) move about 0.35 Å outwards, and its nearest Sn (at first 2.12 Å away) moves about 0.5 Å outwards. At a charge of +1, with one unpaired electron and 45% of the atoms' spin on one Sn, its 2 nearest Ti (at first 1.92 to 1.99 Å away) move about 0.25 Å outwards, and its nearest Sn (at first 2.12 Å away) moves about 0.3 Å inwards. At a charge of 0, its 2 nearest Ti (at first 1.92 to 1.99 Å away) move about 0.1 Å outwards, and its nearest Sn (at first 2.12 Å away) moves about 0.5 Å inwards.", "No run was made at a negative charge, since the search stops where PBEsol shows no level of the defect's own for more electrons, so such a state isn't ruled out."]}, "run_times": {"this_property": ["Our DFT code, r²SCAN single point, 2 runs (10 atoms): 6 s (81 k-points) and 10 s (256 k-points) on 4 vCPUs (AMD EPYC).", "Our DFT code, r²SCAN single point with band energies, 3 runs (10 atoms, 81 k-points): from 8 s (bands at 33 k-points) to 10 s (bands at 69 k-points) on 4 vCPUs (AMD EPYC), summing to 26 s.", "Our DFT code, HSE06 single point with band energies (10 atoms, 108 k-points, bands at 2 k-points): 52 s on 16 vCPUs (Intel Xeon).", "Our DFT code, r²SCAN single point with band energies (10 atoms, 196 k-points, bands at 4 k-points): 5 s on 4 vCPUs (AMD EPYC 9R45).", "Our DFT code, r²SCAN DFPT Γ-point phonons, permittivity and Born charges with their ground state (10 atoms, 108 k-points, further k-points of its own for the field's response): 67 s on 4 vCPUs (Intel Xeon 6975P-C).", "pydefect, finite-size charge corrections, 8 runs: 2 s each on 4 vCPUs (AMD EPYC), summing to 16 s.", "Its runs, timed or not, include those on the perfect crystal, and the semilocal search for the defect's structures."]}}